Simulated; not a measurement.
{"formula": "SnVO(PO4)", "space_group": "P-1", "property": "lattice thermal conductivity", "of": {"temperature_K": 600}, "method": {"name": "the phonons' Boltzmann equation with three-phonon, four-phonon and isotope scattering but none by spins, and wave-like tunnelling between branches, on forces from r²SCAN+U", "program": "The DFT code, phono3py 4.13 and FourPhonon 1.3, with our own scripts for the force constants", "known_error": "In our test of r²SCAN near 300 K on 7 crystals with such strongly damped phonons, it was typically a factor of 1.4 from the measured value, and mostly too low. None of those was a metal or a magnet, or held hydrogen."}, "notes": ["The crystal is taken as perfectly ordered, and any mixing of its elements on one kind of site, as in a solid solution, would usually lower the conductivity, and greatly if their masses differ widely.", "The conductivity is a mean over directions, for the perfect lattice as it is at 0 K, whether or not that survives to this temperature.", "The force constants were fitted to the forces in 142 randomly displaced supercells, with Born charges found by perturbation theory with PBEsol+U, on the crystal as relaxed in that, with a U of 2.4 eV on V.", "The forces are those of the antiferromagnetic state that was calculated, at 0 K. Heat that the spins carry is left out, and so is their scattering of phonons. That scattering would lower the lattice's part, above all where the spins are disordered. In our test at 300 K, MnF₂, MnO and MnTe, and NiO and Fe₂O₃ with a U, came out at 0.7 to 1.4 times their measured conductivities, but Cr₂O₃ at 3.4 times.", "The strongest bonds set the cubic forces' share, which says little of a loosely held atom.", "The carriers' medians are weighted by the heat that each mode carries, and that of the free path needn't be the product of the other two. These medians follow whichever modes still carry the heat, so more scattering can raise them.", "Branches are counted from the lowest at each wavevector.", "The phonons' mesh has 441 wavevectors, and a listed mode's share of the heat is that of all its equivalent wavevectors together. The modes nearest Γ also stand for the longer waves that the mesh misses, so their shares, and those of the lowest frequencies, depend on the mesh. The four-phonon rates are sampled at random, so the lifetime and share of a mode that is scattered mostly that way can be far off.", "Tunnelling between branches is in the conductivity, and is left out of the shares of the heat and of the medians.", "The grains' walls are taken to scatter every phonon. The values by axis within one grain have the bulk crystal's tunnelling.", "The heat capacity and the diffusivity too are the vibrations' alone.", "Wavevectors q are in the reciprocal axes of the conventional cell.", "The values leave out spin–orbit coupling.", "The remaining notes are on the crystal's structure and ground state.", "In our tests on oxides, the gap in r²SCAN with a U missed measured ones by 0.5 eV on average, and was about as often too wide as too narrow.", "r²SCAN+U can choose the wrong magnetic order, or give one to a crystal that really has none."], "caution": "Some of these results are doubtful; see the notes after them.", "values": {"conductivity_W_per_m_K": 1.5, "conductivity_by_axis_W_per_m_K": {"a": 1.6, "b": 1.6, "c": 1.4}, "principal_conductivities_W_per_m_K": [1.3, 1.6, 1.6], "isotopically_pure_conductivity_W_per_m_K": 1.5, "conductivity_in_100_nm_grains_W_per_m_K": 1.4, "conductivity_by_axis_within_one_100_nm_grain_W_per_m_K": {"a": 1.4, "b": 1.5, "c": 1.3}, "frequency_below_which_heat_is_carried_in_100_nm_grains_cm-1": {"50%": 91, "90%": 472}, "percent_of_heat_by_the_lowest_three_branches_in_100_nm_grains": 46, "lattice_thermal_diffusivity_mm2_per_s": 0.52, "isochoric_heat_capacity_MJ_per_m3_K": 2.91, "heat_carriers": {"median_free_path_nm": 2.4, "median_speed_km_per_s": 2.4, "median_lifetime_ps": 1.1, "percent_of_heat_capacity_that_carries_half_the_heat": 1.3}, "frequency_below_which_heat_is_carried_cm-1": {"50%": 65, "90%": 456}, "percent_of_heat_by_frequency_cm-1": {"0 to 100": 57, "100 to 200": 16, "200 to 300": 8, "300 to 400": 4, "400 to 500": 6, "500 to 600": 4, "over 600": 3}, "percent_of_heat_by_branch": {"1": 22, "2": 21, "3": 9, "4": 3, "5": 5, "6": 2, "7 to 48": 39}, "modes_that_carry_the_most_heat": [{"branch": 2, "at": "q = (0, 1/7, 0)", "equivalent_wavevectors": 2, "frequency_cm-1": 30, "speed_km_per_s": 3.7, "lifetime_ps": 12, "percent_of_heat": 2.9}, {"branch": 1, "at": "q = (1/9, 0, 0)", "equivalent_wavevectors": 2, "frequency_cm-1": 20, "speed_km_per_s": 2.7, "lifetime_ps": 22, "percent_of_heat": 2.8}, {"branch": 2, "at": "q = (1/9, 0, 0)", "equivalent_wavevectors": 2, "frequency_cm-1": 24, "speed_km_per_s": 3.0, "lifetime_ps": 17, "percent_of_heat": 2.7}, {"branch": 1, "at": "q = (1/9, −1/7, 0)", "equivalent_wavevectors": 2, "frequency_cm-1": 25, "speed_km_per_s": 2.8, "lifetime_ps": 18, "percent_of_heat": 2.3}, {"branch": 2, "at": "q = (0, 1/7, −1/7)", "equivalent_wavevectors": 2, "frequency_cm-1": 30, "speed_km_per_s": 3.9, "lifetime_ps": 7.9, "percent_of_heat": 2.2}, {"branch": 1, "at": "q = (0, 1/7, −1/7)", "equivalent_wavevectors": 2, "frequency_cm-1": 22, "speed_km_per_s": 2.4, "lifetime_ps": 20, "percent_of_heat": 2.1}, {"branch": 1, "at": "q = (1/9, 0, −1/7)", "equivalent_wavevectors": 2, "frequency_cm-1": 25, "speed_km_per_s": 2.9, "lifetime_ps": 13, "percent_of_heat": 1.9}, {"branch": 1, "at": "q = (0, 0, 1/7)", "equivalent_wavevectors": 2, "frequency_cm-1": 19, "speed_km_per_s": 2.5, "lifetime_ps": 18, "percent_of_heat": 1.8}], "heat_capacity_weighted_anharmonic_linewidth_percent_of_frequency": 6.0, "cubic_forces_at_classical_thermal_displacements_percent_of_harmonic": 19, "four_phonon_percent_of_heat_carrying_phonons_scattering": 25, "tunnelling_percent_of_conductivity": 37}, "structure": {"cell": {"a": 5.267, "b": 6.579, "c": 6.87, "alpha": 112.88, "beta": 107.63, "gamma": 95.56}, "sites": [["Sn", "2i", 0.0995, 0.2778, 0.0305], ["V", "2i", 0.3411, 0.8646, 0.7407], ["P", "2i", 0.325, 0.3074, 0.6037], ["O", "2i", 0.0695, 0.2628, 0.3956], ["O", "2i", 0.2639, 0.1661, 0.726], ["O", "2i", 0.2779, 1.0028, 0.0379], ["O", "2i", 0.4075, 0.5637, 0.7708], ["O", "2i", 0.4352, 0.7572, 0.4696]], "relaxed_in": "r²SCAN+U (U = 1 eV on V)", "starting_structure": "a calculated one from the Materials Project"}, "ground_state": {"method": "r²SCAN+U", "program": "dft", "energy_above_hull_meV_per_atom": 0, "magnetic_order": "antiferromagnetic"}, "notes_on_the_results": {"notes": ["The direction of the lowest principal value lies 25° from the normal to a and b.", "The conductivity would be 25% higher without four-phonon scattering, and unchanged in the relaxation-time approximation.", "Our own correction for the longest sound waves, which phono3py's mesh samples poorly, gives 9% of the conductivity.", "Tunnelling isn't calculated again for the mean values without four-phonon scattering, with one isotope of each element and in grains, but is held at 0.57 W/(m K).", "By the fitted force constants, the lowest optical mode at Γ is 58 cm⁻¹, moving the atoms mostly along c, with 94% of its kinetic energy on Sn; and the lowest mode of the waves that double the cell, at q = (0, 0, 1/2), is 49 cm⁻¹, with 93% of its kinetic energy on Sn.", "At 600 K its phonons are strongly damped. Heat then also shifts their frequencies, which is left out, and can change the value by a third or more.", "A separate calculation of its harmonic spectrum, by frozen waves, found no imaginary mode at its own wavevectors."]}, "run_times": {"this_property": ["Drawing of randomly displaced supercells: 2 s on 4 vCPUs (Intel Xeon).", "r²SCAN+U single point, 146 runs (spin-polarised): from 25 s (48 atoms, 12 k-points) to 5.2 min (80 atoms, 2×2×2 k-mesh) on 16 vCPUs, summing to 3.1 h.", "PBEsol+U single point, 4 runs (16 atoms, spin-polarised): from 12 s (36 k-points, light settings) to 28 s (48 k-points) on 4 vCPUs, summing to 80 s.", "PBEsol+U single point (16 atoms, 210 k-points, spin-polarised): 31 s on 16 vCPUs (AMD EPYC).", "PBEsol+U search for the lowest filling of the orbitals, 2 runs (16 atoms, 18 k-points, spin-polarised, light settings): 15 to 44 s each on 4 vCPUs.", "PBEsol+U relaxation (16 atoms, 48 k-points, spin-polarised, 8 steps): 23 s on 16 vCPUs (AMD EPYC).", "PBEsol+U single point with band energies, 2 runs (16 atoms, 210 k-points, spin-polarised): 35 s (bands at 53 k-points) and 42 s (bands at 150 k-points) on 16 vCPUs (AMD EPYC).", "PBEsol+U DFPT permittivity and Born charges with their ground state (16 atoms, 150 k-points, 8×8×8 k-mesh for the field's response in a reduced basis, spin-polarised): 5.9 min on 32 vCPUs (AMD EPYC).", "phono3py and FourPhonon, phonon Boltzmann transport with three-phonon scattering and randomly sampled four-phonon processes, after a fit of force constants to given forces (16 atoms, 441 three-phonon q-points): 8.4 min on 16 vCPUs (Intel Xeon).", "Together these used 56 vCPU-hours."]}}